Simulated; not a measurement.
{"subject": "Diffusion of one Ir adatom on Mo(110) under 3% of biaxial compression", "series": ["Adatoms on Mo(110) under 3% of biaxial compression, in which the adatom changes", "Ir adatoms on Mo(110), under strain, in which the biaxial strain changes"], "substrate": "The cell has Mo₆₄ and one adatom, in 10.56 × 10.56 Å at 109°, and is 22.2 Å high. It was cut from the bcc crystal (a = 3.143 Å in r²SCAN+rVV10), with close-packed rows along x, and its lowest 32 atoms are held. The clean slab was relaxed in each semilocal method, also from one random shake, which found nothing lower by over 0.02 eV. No other reconstruction was tried, whatever the real face does.", "method": {"r²SCAN+rVV10": "Plane-wave PAW in the DFT code, with a cutoff of 570 eV (the middle of a smooth one), 3 × 3 k-points centred on Γ, Gaussian smearing of 0.15 eV extrapolated to zero, and a dipole correction. Sites and saddles were run without spin, unless a test of each found a lower magnetic state. Each site and saddle is converged to 0.03 eV/Å on DFT's own forces, and each saddle's DFT curvature along its path is negative or nearly zero, unless a doubt says otherwise. Forces had an SCF tolerance of 1e-6 eV an atom, which is looser than the default. Each energy had the default, and the program's search for lower electronic states.", "PBEsol": "Converged in the same way at its own lattice constant (-0.4%), with a cutoff of 420 eV. Its points began at r²SCAN+rVV10's, and it had no search of its own for other sites or paths.", "RPBE": "Converged in the same way at its own lattice constant (+1.0%), with a cutoff of 420 eV. Its points began at r²SCAN+rVV10's, and it had no search of its own for other sites or paths.", "search": "The learned potential PET-MAD-S v1.6.0 and then PET-OMAD-S v1.0.0, corrected to this case's 9 r²SCAN+rVV10 points, proposed the structures. From 6 unlike places it found 1 site and traced 2 paths between sites, and 2 exchanges with one surface atom, of which DFT followed the lowest if it came within about 0.6 eV of the hops. Every energy here is DFT's, but which sites a saddle joins, and the stability of each point in other directions, rest on that corrected potential. An exchange that DFT didn't follow can still end far below the adatom's lowest site.", "left_out": "The energies have no zero-point or thermal part, and no spin–orbit coupling. The cell is neutral, and the surface has no defects but those named."}, "known_errors": ["No measurement on a strained, capped, alloyed or partly covered metal was compared. Against 87 measured barriers on flat faces, mostly of metals, r²SCAN+rVV10's median error is 26% (0.08 eV), more often too high than too low, which misses our mark of 20%. Between cases that share an adatom or a substrate and differ by over 0.1 eV, it has the right order in 169 of 186 pairs, with a mean error of 47% of the mean difference. The measurements have errors too, and those of different laboratories sometimes differ severalfold. On the 67 that all three have, the median errors are 25% in r²SCAN+rVV10, 26% in PBEsol and 19% in RPBE.", "Against 26 measured adsorption energies of metal atoms, nearly all on metals, r²SCAN+rVV10's median error is 26% (0.53 eV; always guessing the measured median gives 15%), and it binds too strongly in 21. That misses our mark of 10%.", "A harder search from other starts, begun on another potential, was made for 24 random cases of this sort. It changed none of 31 barriers by over 0.03 eV, and 2 more had a value in only one of the searches. Rearranged structures are only met by chance, and it met one over 0.1 eV below the usual search's lowest in 1 of those cases. In one its lowest site was 1.6 eV (20%) higher.", "In 15 random cases on flat metals, two more layers with a finer k-mesh and more vacuum changed barriers by a mean of 0.01 eV (2% of their mean size) and at most 0.03 eV, and adsorption energies by a mean of 0.04 eV (1% or less of their mean size) and at most 0.14 eV. In 1 case the larger cell gave no barrier. In one more the two cells' lowest sites were unlike structures, 2.8 eV apart.", "In 11 random cases on flat metals, a wider cell changed barriers by a mean of 0.01 eV (3% of their mean size) and at most 0.07 eV, and adsorption energies by a mean of 0.04 eV (1% of their mean size) and at most 0.11 eV. In one more the two cells' lowest sites were unlike structures, 1.1 eV apart."], "meanings": "An adsorption energy is from the clean slab and the free atom, and is negative where the atom binds. A barrier for hopping is the highest saddle on the lowest route that was found from the adatom's lowest site to a copy of it, less that site's energy. A structure counts as rearranged, and not as a site, if an atom of the slab has left its place, or if the adatom lies over 2 Å below where it would touch the slab from above (by covalent radii).", "energies_eV": {"barrier for hopping, in the easiest direction": {"r²SCAN+rVV10": 0.837, "PBEsol": 0.848, "RPBE": 0.766}, "adsorption energy": {"r²SCAN+rVV10": -7.377, "PBEsol": -8.106, "RPBE": -6.66}}, "agreement_between_methods": ["The barrier for hopping spans 0.082 eV among these 3 methods, or 10% of their mean size.", "The adsorption energy spans 1.446 eV among these 3 methods, or 20% of their mean size.", "They agree on the sign of each energy that more than one of them gives."], "rates_per_second": {"about": "At 25, 100, 250 and 400 °C, for crossing one copy of that saddle from the site that its barrier counts from, by transition-state theory with no tunnelling or recrossing. Every method takes r²SCAN+rVV10's prefactors, which treat the adatom alone, on a held slab, as a quantum harmonic oscillator. The prefactors haven't been checked against measurements, and an error of 0.1 eV in a barrier changes a rate 49-fold at 25 °C and 5.6-fold at 400 °C.", "hopping, in the easiest direction": {"prefactor": "1.5e12, 1.5e12, 1.5e12, 1.5e12 (from vibrations of 1.4, 2.8 and 5.2 THz at the site, and 2.8 and 5.2 THz across the saddle)", "r²SCAN+rVV10": "1.0e-2, 7.2e0, 1.3e4, 7.9e5", "PBEsol": "6.7e-3, 5.1e0, 9.8e3, 6.5e5", "RPBE": "1.6e-1, 6.6e1, 6.1e4, 2.7e6", "fastest_over_slowest": "24, 13, 6.2, 4.1"}}, "routes_in_r²SCAN+rVV10": {"barrier for hopping, in the easiest direction": "Routes of this height span the whole plane. On the corrected potential one of them has 1 move, of 2.6 Å, and advances by (-2.6, 0.0) Å."}, "sites_and_saddles_in_r²SCAN+rVV10": {"lowest site": {"place": "a long bridge (the lattice's own site)", "nearest_neighbours_A": "2 Mo at 2.42, 2 Mo at 2.79", "height_over_the_clean_slab's_outermost_atom_A": 1.86, "most_displaced_atom_of_the_slab": "Mo, by 0.09 Å", "adatom's_Bader_charge_e": -0.83, "adatom's_Hirshfeld_moment_muB": 0.0, "change_in_the_work_function_eV": -0.26, "atoms_around_the_adatom_A": "Ir 0.00 0.00 0.00; Mo 0.93 1.31 -1.81; Mo -0.93 -1.31 -1.81; Mo -1.75 1.24 -1.79; Mo 1.75 -1.24 -1.79; Mo 0.00 0.00 -4.03; Mo -0.01 -3.75 -1.86; Mo -3.53 -1.26 -1.86; Mo 0.01 3.75 -1.86; Mo 3.53 1.26 -1.86"}, "saddle of the hop": {"energy_over_the_lowest_site_eV": 0.837, "place": "a short bridge", "nearest_neighbours_A": "2 Mo at 2.37", "height_over_the_clean_slab's_outermost_atom_A": 1.89, "most_displaced_atom_of_the_slab": "Mo, by 0.12 Å", "adatom's_Bader_charge_e": -0.81, "adatom's_Hirshfeld_moment_muB": 0.0, "change_in_the_work_function_eV": -0.2, "adatom's_rough_share_of_the_motion_along_the_path": 0.92, "atoms_around_the_adatom_A": "Ir 0.00 0.00 0.00; Mo -0.48 1.35 -1.89; Mo 0.48 -1.35 -1.89; Mo -2.18 -1.22 -1.81; Mo 2.18 1.22 -1.81; Mo 3.09 -1.26 -1.85; Mo -3.09 1.26 -1.85"}}, "clean_surface": {"work_function_eV": {"r²SCAN+rVV10": 4.89, "PBEsol": 4.84, "RPBE": 4.56}, "top_layer's_d_band_centre_from_the_Fermi_level_eV": {"r²SCAN+rVV10": {"Mo": -0.26}}}, "free_atom": {"moment_muB": {"r²SCAN+rVV10": 3.0, "PBEsol": 3.0, "RPBE": 3.0}}, "run_times": ["r²SCAN+rVV10 relaxation of a bulk metal in the DFT code (1 atoms): 9 s on 8 vCPUs (AMD EPYC).", "r²SCAN+rVV10 relaxation of a clean slab (64 atoms): 352 s on 16 vCPUs (AMD EPYC).", "search for sites and paths on the learned potential PET-MAD-S v1.6.0 (65 atoms): 153 s on 8 vCPUs (Intel Xeon).", "r²SCAN+rVV10 single points that steer the search in the DFT code, 2 runs (65 atoms): 324 to 408 s each on 16 vCPUs (AMD EPYC, Intel Xeon).", "search for sites and paths on the learned potential PET-OMAD-S v1.0.0, corrected to the DFT points so far, 2 runs (65 atoms): 180 to 207 s each on 8 vCPUs (AMD EPYC).", "r²SCAN+rVV10 points that settle a minimum, and its search for lower states, in the DFT code (65 atoms): 606 s on 16 vCPUs (AMD EPYC).", "r²SCAN+rVV10 points that settle a saddle, and its search for lower states, in the DFT code (65 atoms): 982 s on 16 vCPUs (Intel Xeon 6975P-C).", "r²SCAN+rVV10 single point of a clean slab, with the search for lower states, in the DFT code (64 atoms): 789 s on 16 vCPUs (Intel Xeon 6975P-C).", "r²SCAN+rVV10 states of a free atom in the DFT code (1 atoms): 242 s on 8 vCPUs (AMD EPYC).", "r²SCAN+rVV10 single points for the adatom's vibrations in the DFT code, 2 runs (65 atoms): 309 to 319 s each on 16 vCPUs (AMD EPYC, Intel Xeon).", "PBEsol relaxation of a bulk metal in the DFT code (1 atoms): 7 s on 8 vCPUs (AMD EPYC).", "PBEsol relaxation of a clean slab, 2 runs (64 atoms): 20 to 343 s each on 16 vCPUs (AMD EPYC).", "PBEsol single point of a clean slab, with the search for lower states, in the DFT code (64 atoms): 270 s on 16 vCPUs (AMD EPYC).", "PBEsol states of a free atom in the DFT code (1 atoms): 30 s on 8 vCPUs (AMD EPYC).", "PBEsol points that settle a minimum, and its search for lower states, in the DFT code (65 atoms): 350 s on 16 vCPUs (AMD EPYC 9755).", "PBEsol points that settle a saddle, and its search for lower states, in the DFT code (65 atoms): 444 s on 16 vCPUs (AMD EPYC).", "RPBE relaxation of a bulk metal in the DFT code (1 atoms): 7 s on 8 vCPUs (AMD EPYC).", "RPBE relaxation of a clean slab, 2 runs (64 atoms): 24 to 250 s each on 16 vCPUs (AMD EPYC).", "RPBE single point of a clean slab, with the search for lower states, in the DFT code (64 atoms): 292 s on 16 vCPUs (AMD EPYC).", "RPBE states of a free atom in the DFT code (1 atoms): 49 s on 8 vCPUs (AMD EPYC).", "RPBE points that settle a minimum, and its search for lower states, in the DFT code (65 atoms): 461 s on 16 vCPUs (Intel Xeon).", "RPBE points that settle a saddle, and its search for lower states, in the DFT code (65 atoms): 694 s on 16 vCPUs (Intel Xeon)."]}